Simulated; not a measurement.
{"formula": "Sr2CoPdO5", "space_group": "Cmc2_1", "property": "magnetic ordering temperature, exchange couplings and magnons", "method": {"name": "r²SCAN linear response, with a classical Monte Carlo", "program": "The DFT code and UppASD 6.0.2"}, "notes": ["These values belong to the calculated collinear order, which may well not be the real one, and another order would have others.", "The spins are turned slightly, with all the electrons free to relax, and the energy is mapped on E = −Σ J e·e over pairs of unit vectors, so a positive J favours parallel spins.", "The response leaves out the U with which the crystal was relaxed.", "The model leaves out anisotropy, which can hold a collinear order against a small gain.", "The Curie–Weiss temperature is much rougher than an ordering temperature, and can have the wrong sign where couplings compete.", "A coupling's neighbours are the number of such pairs that an atom of its first site has, on average.", "With the same couplings, quantum spins S would have mean-field and Curie–Weiss temperatures (S + 1)/S times as large as these classical ones.", "An element's sites are numbered as they come in the structure.", "The remaining notes are on the crystal's structure and ground state.", "In our tests on oxides, the gap in r²SCAN with a U missed measured ones by 0.5 eV on average, and was about as often too wide as too narrow.", "r²SCAN+U can choose the wrong magnetic order, or give one to a crystal that really has none."], "caution": "Some of these results are doubtful; see the notes after them.", "structure": {"cell": {"a": 3.278, "b": 14.107, "c": 10.098}, "sites": [["Sr", "4a", 0, 0.1084, 0], ["Sr", "4a", 0, 0.1309, 0.3896], ["Co", "4a", 0, 0.4683, 0.2247], ["Pd", "4a", 0, 0.2157, 0.6747], ["O", "4a", 0, 0.0722, 0.646], ["O", "4a", 0, 0.2791, 0.0493], ["O", "4a", 0, 0.3012, 0.299], ["O", "4a", 0, 0.3632, 0.6909], ["O", "4a", 0, 0.5002, 0.4056]], "relaxed_in": "r²SCAN+U (U = 2.3 eV on Co)", "starting_structure": "a calculated one from the Alexandria database"}, "values": {"neel_temperature_K": null, "mean_field_temperature_K": null, "curie_weiss_temperature_K": -105, "model_keeps_the_order": false, "magnon_bandwidth_meV": null, "mean_spins_with_what_they_induce_μB": {"Co": 2.85}, "chief_couplings": [{"pair": "Co–Co", "distance_Å": 3.28, "neighbours": 2, "spins": "opposed", "J_meV": -28.2}, {"pair": "Co–Co", "distance_Å": 6.09, "neighbours": 4, "spins": "parallel", "J_meV": -0.6}, {"pair": "Co–Co", "distance_Å": 6.56, "neighbours": 2, "spins": "parallel", "J_meV": 1.0}, {"pair": "Co–Co", "distance_Å": 7.24, "neighbours": 4, "spins": "half opposed", "J_meV": 7.4}]}, "ground_state": {"method": "r²SCAN+U", "program": "dft", "energy_above_hull_meV_per_atom": 94, "magnetic_order": "antiferromagnetic"}, "notes_on_the_results": {"notes": ["In this calculation it has a gap of only 0.08 eV. That is judged on a k-mesh, between whose points so narrow a gap may close. The moment on O5 (0.15 μB) counts as induced, and not as a spin. Induced moments are by Hirshfeld's partitioning.", "All of one atom's couplings add up to: Co +57.2 meV. In such a sum each counts as positive where it favours this order. The model fades them out between 7 and 14 Å, and each sum is of the faded ones, though the chief couplings are given whole. In the model, parallel spins lie 42 meV per spin above this order, with the structure held.", "Cooled in UppASD, the model ends in a spiral or canted state, 2.5 meV per spin below this order. That gain is 8.2% of the cooled state's energy. In that state the Co–Co pairs at 7.24 Å that are opposed in this order have a mean cosine of +0.12, and the Co–Co pairs at 7.24 Å that are parallel in this order have a mean cosine of +0.12.", "In a classical Monte Carlo (UppASD) the cooled state orders at 59 K, against 239 K in mean field. Since that state isn't the collinear order that was calculated, neither of its temperatures is given as a value. Couplings from small turns may not hold so far from the calculated order, so they suggest only that turning some spins would lower it.", "The response is on a k-mesh of 192 points, with a smearing of 0.1 eV. The DFT code warned that this smearing is too wide for a gap on that mesh, so the couplings may be far from those at 0 K."]}, "run_times": {"this_property": ["r²SCAN single point (36 atoms, 32 k-points, spin-polarised, light settings): 44 s on 16 vCPUs (AMD EPYC).", "r²SCAN single point with exchange couplings (36 atoms, 192 k-points, spin-polarised): 3.8 min on 60 vCPUs (Intel Xeon).", "UppASD, classical Heisenberg Monte Carlo temperature scan with the model's ground state (4 spins and 184 couplings per cell, supercells of some thousands of spins): 3.5 min on 2 vCPUs (AMD EPYC).", "Together these used 4.1 vCPU-hours."]}}